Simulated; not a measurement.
{"formula": "VRh2Zn", "space_group": "Pmmm", "property": "relaxed structure and formation energy", "method": {"name": "r²SCAN", "program": "dft", "known_error": "On magnetic metals in our tests, it missed measured formation enthalpies by 0.08 eV per atom and volumes by 2% on average. Its competing phases and elements may have used any of our builds. Put on one zero, their energies agreed within 0.13 meV per atom in nine of ten, but about one magnetic run in fifty ended in another state."}, "notes": ["A learned potential took the relaxation's first steps, and DFT finished it. No distortion of lower symmetry was looked for, except any that an order of spins or orbitals brings, so the crystal may be unstable against one.", "The hull is built from a list of measured and predicted phases of these elements, in the same method. Most of those were relaxed by a learned potential and then loosely by DFT, which in a few left the potential's cell as it was.", "In our tests the cohesive energies of 22 transition metals missed by 0.4 eV per atom on average, and a compound carries its elements' errors in proportion.", "The states at the Fermi level are averaged over about 0.1 eV.", "A label such as Rh1 counts that element's sites, in the structure's order.", "The formation energy is relative to bcc V, fcc Rh and hcp Zn.", "r²SCAN can give a metal moments that are too large, or that the real one lacks, and can choose the wrong order."], "structure": {"cell": {"a": 2.968, "b": 5.89, "c": 6.152}, "sites": [["V", "2m", 0, 0.2292, 0], ["Rh", "2s", 0.5, 0, 0.2611], ["Rh", "2t", 0.5, 0.5, 0.2329], ["Zn", "2n", 0, 0.2653, 0.5]], "relaxed_in": "r²SCAN", "before_relaxation": {"source": "a calculated one from the Alexandria database", "space_group": "P4/mmm", "cell": {"a": 2.883, "c": 6.651}, "sites": [["V", "1a", 0, 0, 0], ["Rh", "2h", 0.5, 0.5, 0.2437], ["Zn", "1b", 0, 0, 0.5]]}}, "values": {"formation_energy_eV_per_atom": -0.503, "energy_above_hull_meV_per_atom": 6, "cohesive_energy_eV_per_atom": 4.76, "band_gap_eV": 0.0, "states_at_fermi_level_per_eV_per_atom": 0.45, "unenhanced_sommerfeld_coefficient_mJ_per_K2_per_mol_of_atoms": 1.05, "density_g_per_cm3": 9.95, "volume_Å3_per_atom": 13.44, "magnetic_order": "antiferromagnetic", "kind_of_order_is_decided_in_this_method": true, "net_moment_μB_per_formula_unit": 0.0, "dimensions_of_bonding": 3, "is_polar": false, "nearest_neighbours_Å": {"V–Rh": 2.57, "Rh–Zn": 2.61}, "neighbours": {"V": "8 Rh (4 at 2.57 and 4 at 2.61 Å), 4 V (1 at 2.70, 2 at 2.97 and 1 at 3.19 Å) and 2 Zn at 3.08 Å", "Rh1": "4 V at 2.57 Å, 4 Zn at 2.61 Å and 5 Rh (1 at 2.94, 2 at 2.95 and 2 at 2.97 Å)", "Rh2": "4 V at 2.61 Å, 4 Zn at 2.61 Å and 5 Rh (1 at 2.87, 2 at 2.95 and 2 at 2.97 Å)", "Zn": "8 Rh at 2.61 Å and 3 Zn (1 at 2.76 and 2 at 2.97 Å)"}, "lowest_mixture_of_other_formulas": [{"formula": "VRh3Zn2", "space_group": "Cmmm", "share_of_atoms": 0.75, "formation_energy_eV_per_atom": -0.531, "structure_is_by_analogy": true}, {"formula": "VRh", "space_group": "Cmmm", "share_of_atoms": 0.25, "formation_energy_eV_per_atom": -0.442, "structure_is_from": "the Materials Project"}], "energy_above_that_mixture_meV_per_atom": 6}, "notes_on_the_results": {"notes": ["The crystal's relaxation began in space group P4/mmm with 4 atoms in the primitive cell, and didn't keep that symmetry.", "Another structure of this formula, one from Alexandria in space group P4/mmm, lies 13 meV per atom above the crystal.", "Against the structure on which the magnetic orders were first compared, the lowest one's relaxation shifts atoms by up to 0.12 Å."]}, "run_times": {"relaxation_and_ground_state": ["The learned potential PET-OMat, first guess at the structure, which DFT may not use (4 atoms): 10 s on 4 vCPUs (AMD EPYC).", "r²SCAN single point, 13 runs: from 5 s (4 atoms, 800 k-points, spin-polarised, light settings) to 22 s (8 atoms, 400 k-points, spin-polarised, light settings) on 4 vCPUs (AMD EPYC), summing to 2.5 min.", "r²SCAN single point, 6 runs (spin-polarised): from 9 s (16 atoms, 256 k-points, light settings) to 58 s (16 atoms, 1,008 k-points) on 16 vCPUs, summing to 3.1 min.", "r²SCAN relaxation, 2 runs (4 atoms, 648 k-points, spin-polarised): 12 s (2 steps) and 23 s (8 steps) on 4 vCPUs (AMD EPYC).", "r²SCAN relaxation, 9 runs (spin-polarised): from 11 s (8 atoms, 324 k-points, 6 steps) to 2.9 min (16 atoms, 1,008 k-points, 8 steps) on 16 vCPUs (AMD EPYC), summing to 6.3 min.", "r²SCAN single point, 3 runs (8 atoms, spin-polarised, light settings): from 34 s (400 k-points) to 49 s (392 k-points) on 4 vCPUs (AMD EPYC), summing to 2.0 min.", "r²SCAN single point with band energies (16 atoms, 1,008 k-points, bands at 210 k-points, spin-polarised): 1.8 min on 16 vCPUs (AMD EPYC).", "Together these used 3.3 vCPU-hours."]}}